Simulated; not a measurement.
{"formula": "V4Ga3", "space_group": "I4/mmm", "property": "electric field gradients and quadrupole couplings", "method": {"name": "r²SCAN", "program": "dft", "known_error": "In our tests on 74 crystals, none a known magnet or with a U, 83 quadrupole couplings lay typically 10% from the measured ones, but small ones can be far off, and in four salts with nearly degenerate d orbitals Fe's Mössbauer splittings were mostly 1.6 to 3 times too large."}, "notes": ["The gradients are for atoms at rest. Vzz is the tensor's principal value of largest size. A coupling is the size of eQVzz/h, for the isotope's tabulated quadrupole moment Q (Stone, IAEA, INDC(NDS)-0833, 2021). A site's number counts its element's sites in the structure's order.", "The gradients are those of the magnetic state, whose order, uneven filling of the orbitals or slight distortion can give a site a gradient or an asymmetry that the structure's symmetry forbids. Where it makes a site's atoms differ, the largest is given. An NQR line leaves out the hyperfine field of that order, which would split it.", "The remaining notes are on the crystal's structure and ground state.", "r²SCAN can give a metal moments that are too large, or that the real one lacks, and can choose the wrong order.", "r²SCAN's large moments on V made several metals' volumes over 5% too large in our tests."], "caution": "Some of these results are doubtful; see the notes after them.", "structure": {"cell": {"a": 3.241, "c": 19.275}, "sites": [["V", "4e", 0, 0, 0.1396], ["V", "4e", 0, 0, 0.425], ["Ga", "2a", 0, 0, 0], ["Ga", "4e", 0, 0, 0.2876]], "relaxed_in": "r²SCAN", "starting_structure": "a calculated one from the Alexandria database"}, "values": {"sites": {"V1": {"Vzz_1e21_V_per_m2": 0.43, "asymmetry": 0.0, "isotope": "51V", "quadrupole_coupling_size_MHz": 0.54, "highest_NQR_line_MHz": 0.116}, "V2": {"Vzz_1e21_V_per_m2": -0.92, "asymmetry": 0.0, "isotope": "51V", "quadrupole_coupling_size_MHz": 1.16, "highest_NQR_line_MHz": 0.248}, "Ga1": {"Vzz_1e21_V_per_m2": -7.15, "asymmetry": 0.0, "Vzz_axis": "along c (towards a neighbouring V)", "isotope": "69Ga", "quadrupole_coupling_size_MHz": 29.6, "highest_NQR_line_MHz": 14.8}, "Ga2": {"Vzz_1e21_V_per_m2": -8.5, "asymmetry": 0.0, "Vzz_axis": "along c (towards a neighbouring V)", "isotope": "69Ga", "quadrupole_coupling_size_MHz": 35.1, "highest_NQR_line_MHz": 17.6}}}, "ground_state": {"method": "r²SCAN", "program": "dft", "energy_above_hull_meV_per_atom": 75, "magnetic_order": "antiferromagnetic"}, "notes_on_the_results": {"notes": ["By Löwdin's projections, Ga1's p orbital along the axis of Vzz holds 1.00 electrons, and the two across it 0.84 each on average; Ga2's p orbital along the axis of Vzz holds 0.92 electrons, and the two across it 0.71 each on average. These counts move charge from anions to cations, so they compare only between sites with like neighbours, and to about 0.03 electron. In our tests such counts followed large changes of a gradient, but not always those of about 10%.", "At V1 and V2, a coarser mesh of k-points may change the gradient by up to a quarter, or by 0.04 × 10²¹ V/m² where it is small."]}, "run_times": {"this_property": ["r²SCAN single point with electric field gradients, 2 runs (14 atoms, spin-polarised): 20 s (484 k-points) and 29 s (900 k-points) on 16 vCPUs (AMD EPYC).", "r²SCAN single point (14 atoms, 484 k-points, spin-polarised): 30 s on 16 vCPUs (AMD EPYC).", "Together these used 21 vCPU-minutes."]}}